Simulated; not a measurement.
{"formula": "Mg4PdGa3", "space_group": "Pmm2", "property": "orbital make-up of the electronic states", "method": {"name": "r²SCAN, with Löwdin's projections of the states", "program": "our DFT code", "known_error": "In our tests on 61 crystals, our DFT code and VASP agreed within 0.05 eV on a centre and 1 point on a share nine times in ten, but another choice of orbitals often changes a share by 10 to 60% of itself, and typically moves a centre by 0.1 eV, or by 0.3 for an early metal's d and 0.7 for a metal's p."}, "notes": ["Our DFT code projects the states on free atoms' orbitals, made orthogonal by Löwdin's method, and our own script averages over energy, so counts and shares are approximate.", "A shell's centre is the mean energy of the middle 80% of its filled states, over all its element's atoms, and its marks are the means around their 10% and 90% points. Its count includes its share of the bonds, so a formally empty shell has one too.", "Energies are from the Fermi level, and states are counted down to −12 eV, or −17 for Ga 4s and Ga 4p. A shell may have gaps between its marks, so its centre is a mean and needn't be a level. Weight in a distant band can pull a mark far out, and the centre too.", "Densities of states are of both spins, and are converged to about 5%, except beside narrow peaks and in dips. Those at the Fermi level are averaged over about 0.1 eV, so beside a steep edge they take in its tail.", "The rest of the states lies in shells that aren't named, such as most elements' outer s, or in no orbital, as between the atoms. Most metals' empty p shells aren't projected on, so their neighbours' counts and shares take in part of that weight."], "values": {"filled_shells": {"Pd 4d": {"electrons_per_atom": 9.5, "centre_eV": -3.35, "lower_mark_eV": -4.3, "upper_mark_eV": -2.2}, "Ga 4s": {"electrons_per_atom": 1.4, "centre_eV": -6.36, "lower_mark_eV": -9.3, "upper_mark_eV": -1.8}, "Ga 4p": {"electrons_per_atom": 2.9, "centre_eV": -3.06, "lower_mark_eV": -6.9, "upper_mark_eV": -0.6}}, "states_at_the_fermi_level_per_eV_per_atom": 0.3, "mean_states_per_eV_per_atom_in_ranges_from_the_fermi_level": {"−1.5 to 0 eV": 0.36, "−0.3 to 0 eV": 0.31, "0 to 0.3 eV": 0.29, "0 to 1.5 eV": 0.3}, "shares_at_the_fermi_level_percent": {"Ga 4p": 57, "Ga 4s": 9, "Pd 4d": 7, "the rest": 28}, "states_at_the_fermi_level_per_eV_per_atom_of_its_element": {"Pd 4d": 0.16, "Ga 4s": 0.068, "Ga 4p": 0.45}}, "structure": {"cell": {"a": 3.265, "b": 4.308, "c": 10.356}, "sites": [["Mg", "1a", 0, 0, 0], ["Mg", "1b", 0, 0.5, 0.3386], ["Mg", "1c", 0.5, 0, 0.5233], ["Mg", "1d", 0.5, 0.5, 0.8274], ["Pd", "1a", 0, 0, 0.7396], ["Ga", "1b", 0, 0.5, 0.6043], ["Ga", "1c", 0.5, 0, 0.247], ["Ga", "1d", 0.5, 0.5, 0.1011]], "relaxed_in": "r²SCAN", "starting_structure": "a calculated one from the Alexandria database"}, "ground_state": {"method": "r²SCAN", "program": "our DFT code", "energy_above_hull_meV_per_atom": 30, "magnetic_order": "none"}, "notes_on_the_results": {"notes": ["Within 1.5 eV of the Fermi level the density of states, per eV and atom and averaged over about 0.1 eV, is highest (0.39) at −1.30 eV. Within 1.5 eV of the Fermi level it is lowest (0.24) at +0.35 eV."]}, "run_times": {"this_property": ["Our DFT code, r²SCAN single point with density of states (8 atoms, 352 k-points, 2,100-point k-mesh for the density of states): 30 s on 16 vCPUs (AMD EPYC)."]}}